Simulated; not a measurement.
{"formula": "Sc2Ti2Ge2C", "space_group": "I4/mmm", "property": "magnetic ground state among collinear orders", "method": {"name": "r²SCAN", "program": "dft", "known_error": "On metals with no moment on V to Ni or in an f shell in our tests, it told rightly whether a magnet has a net moment or is an antiferromagnet in 4 of 7, gave moments to 7 of 18 that have no magnetic order, and made weak magnets' moments several times too large. Its competing phases and elements may have used any of our builds. Put on one zero, their energies agreed within 0.13 meV per atom in nine of ten, but about one magnetic run in fifty ended in another state."}, "notes": ["The moments are spins alone, and a site's is that within a sphere whose radius is about 0.4 of its atom's shortest bond.", "The polarisation is averaged over about 0.1 eV."], "caution": "Some of these results are doubtful; see the notes after them.", "structure": {"cell": {"a": 4.098, "c": 14.139}, "sites": [["Sc", "4e", 0, 0, 0.1639], ["Ti", "4c", 0, 0.5, 0], ["Ge", "4e", 0, 0, 0.3648], ["C", "2a", 0, 0, 0]], "relaxed_in": "r²SCAN", "starting_structure": "a calculated one from the Alexandria database"}, "values": {"magnetic_order": "ferromagnetic", "kind_of_order_is_decided_in_this_method": true, "net_moment_μB_per_formula_unit": 1.67, "magnetisation_T": 0.16, "site_moments_μB": {"Sc": 0.15, "Ti": 0.35, "Ge": -0.05, "C": -0.07}, "spin_polarisation_at_fermi_level_percent": 11, "list_of_orders": [{"order": "parallel spins", "energy_meV_per_magnetic_atom": 0}, {"order": "spins opposed in all of the other Ti–Ti pairs at 4.10 Å (0.3 μB on only half of the Ti)", "energy_meV_per_magnetic_atom": 14.5}, {"order": "spins opposed in none of the Ti–Ti pairs at 2.90 Å, none of the other Ti–Ti pairs at 4.10 Å and all of the Ti–Ti pairs at 7.07 Å", "energy_meV_per_magnetic_atom": 14.8}, {"order": "spins opposed in all of the Ti–Ti pairs at 2.90 Å, none of the other Ti–Ti pairs at 4.10 Å and none of the Ti–Ti pairs at 7.07 Å (0.2 μB on Ti)", "energy_meV_per_magnetic_atom": 22}]}, "ground_state": {"method": "r²SCAN", "program": "dft", "energy_above_hull_meV_per_atom": 26}, "notes_on_the_results": {"notes": ["By their coarse meshes of k-points, the list's energies can be several meV off.", "DFT often gives a metal weak moments that the real one lacks, so this one's may not be real.", "This is the lowest state found from nine collinear starts. The list's distances and energies, per Ti, are from rougher runs with fewer k-points, on the structure relaxed from parallel spins. With the two compared states relaxed and with the full k-points, the best other state (spins opposed in half of the Ti–Ti pairs at 2.90 Å, half of other Ti–Ti at 4.10 Å and half of Ti–Ti at 7.07 Å) lies 11.7 meV per Ti higher. The list leaves out further states, from +19.6 up."]}}